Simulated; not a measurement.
{"formula": "KLi2RhF6", "space_group": "C2/c", "property": "refractive index and optical absorption", "method": {"name": "r²SCAN by independent particles, moved to HSE06's gap, without excitons, local fields, phonons or spin–orbit coupling", "program": "dft", "known_error": "In our tests on 54 crystals with direct gaps over 1.2 eV, it missed the refractive index measured below the gap by 3% on average, while Abbe numbers were about a quarter too high, and absorption near the edge was often only half the measured."}, "notes": ["If this gap lies between the filled and the empty d levels of Rh, excitations within that shell can absorb light far below it.", "The onsets share the error of HSE06's gap. In our tests on 13 compounds of Ru, Rh or Os without moments, to which it gave under 2.3 eV, HSE06's gap was always wider than the measured one, by 0.35 eV on average.", "Coordinates of k are in the reciprocal axes of the conventional cell.", "The remaining notes are on the crystal's structure and ground state.", "In our tests on compounds of Rh, Ir, Pd, Pt or Au with oxygen or a halogen, the gap in r²SCAN was typically 30 to 50% narrower than HSE06's, which may itself be too wide."], "caution": "Some of these results are doubtful; see the notes after them.", "structure": {"cell": {"a": 8.339, "b": 10.17, "c": 6.058, "beta": 91.79}, "sites": [["K", "4e", 0, 0.0833, 0.25], ["Li", "8f", 0.1462, 0.3976, 0.3334], ["Rh", "4e", 0, 0.7009, 0.25], ["F", "8f", 0.0634, 0.3056, 0.0667], ["F", "8f", 0.1433, 0.153, 0.6631], ["F", "8f", 0.1535, 0.4397, 0.67]], "relaxed_in": "r²SCAN", "starting_structure": "a calculated one from the Alexandria database"}, "values": {"refractive_index_at_long_wavelengths": 1.51, "electronic_permittivity": 2.29, "refractive_index_at_589_nm": 1.52, "refractive_index_at_589_nm_by_polarisation": {"at 16° from a": 1.5, "along b": 1.53, "at 15° from c": 1.54}, "birefringence_at_long_wavelengths": 0.042, "birefringence_at_589_nm": 0.046, "abbe_number": 56, "onset_of_direct_absorption_at_1_per_μm_eV": 4.69, "onset_above_band_gap_eV": 0.14, "onset_of_direct_absorption_at_10_per_μm_eV": 7.74, "direct_absorption_at_589_nm_per_μm": 0, "efficiency_of_an_ideal_solar_cell_0.5_μm_thick_by_direct_absorption_percent": 0.0}, "ground_state": {"method": "r²SCAN", "program": "dft", "energy_above_hull_meV_per_atom": 60, "magnetic_order": "none"}, "notes_on_the_results": {"notes": ["Every transition is moved up by 1.92 eV, which makes the least direct gap 4.61 eV, as in HSE06. The band gap in HSE06 is 4.55 eV, and without phonons nothing is absorbed between the two.", "The transition across r²SCAN's least direct gap, at a point near k = (0.08, 0, 0.19), is forbidden or nearly so: its Kane energy 2|p|²/m is under 0.01 eV. No transition at that point up to 3.0 eV higher has a mean Kane energy of 1 eV.", "The polarisations' onsets lie close together: their spread, from where one reaches 1 per μm to where all do, is 0.08 eV.", "Up to 12 eV, the mean ε₂, smoothed by 0.1 eV, has peaks of 0.35 at 4.9 eV, 3.1 at 8.4 eV and 3.6 at 9.2 eV.", "Spin–orbit coupling, which is left out, narrows the band gap by 0.08 eV, and may move the onsets by as much."]}, "run_times": {"this_property": ["HSE06 single point with band energies (20 atoms, 36 k-points, bands at 7 k-points): 14 s on 16 vCPUs (AMD EPYC).", "r²SCAN single point with independent-particle optics (20 atoms, 75 k-points, 141 bands, k·p interpolation between the k-points): 2.2 min on 4 vCPUs (Intel Xeon).", "r²SCAN single point with independent-particle optics (20 atoms, 75 k-points, 1 k-point for the optics, 41 empty bands): 35 s on 4 vCPUs (Intel Xeon).", "Together these used 15 vCPU-minutes."]}}